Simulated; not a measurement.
{"formula": "Na3(NO3)(SO4)·H2O", "space_group": "P2_1/m", "property": "band gap", "method": {"name": "HSE06, without phonons or spin–orbit coupling, but for the values that name the coupling", "program": "dft", "known_error": "In our tests on crystals other than halides to which it gave 4 to 6 eV, HSE06 missed 14 measured band gaps by 0.4 eV on average, nearly always too narrow, and 28 edges of absorption by as much, either way."}, "notes": ["The nitrate ion also absorbs light near 4.1 eV, by an excitation within the ion, which a band gap leaves out (in water at 303 nm: Holliman et al., 2017, Sci. Rep. 7, 11105).", "HSE06's band edges were sought on its k-mesh, at points where the ground state's bands lie at or near their edges, and where its own levels pointed to a narrower gap. So a place that symmetry doesn't fix is usually taken from those bands, and is only rough.", "Coordinates of k are in the reciprocal axes of the conventional cell."], "structure": {"cell": {"a": 5.096, "b": 6.848, "c": 10.501, "beta": 102.79}, "sites": [["Na", "2e", 0.229, 0.25, 0.4013], ["Na", "4f", 0.3672, 0.0031, 0.7257], ["N", "2e", 0.0692, 0.25, 0.1194], ["H", "2e", 0.3202, 0.25, 0.9416], ["H", "2e", 0.6277, 0.25, 0.9407], ["S", "2e", 0.829, 0.25, 0.58], ["O", "2e", -0.0043, 0.25, 0.9978], ["O", "2e", 0.1277, 0.25, 0.6019], ["O", "2e", 0.3152, 0.25, 0.172], ["O", "2e", 0.4475, 0.25, 0.8848], ["O", "2e", 0.717, 0.25, 0.436], ["O", "2e", 0.8987, 0.25, 0.189], ["O", "4f", 0.2592, 0.5736, 0.3608]], "relaxed_in": "r²SCAN+rVV10", "starting_structure": "a calculated one from the Materials Project"}, "values": {"band_gap_eV": 5.18, "gap_type": "indirect", "valence_top_at": "zone-boundary point k = (0, 0, 0.5)", "conduction_bottom_at": "near k = (0, 0.42, 0.5)", "least_direct_gap_eV": 5.21, "least_direct_gap_at": "zone-boundary point k = (0, 0, 0.5)", "band_gap_with_spin_orbit_eV": 5.18}, "ground_state": {"method": "r²SCAN+rVV10", "program": "dft", "energy_above_hull_meV_per_atom": 4, "band_gap_eV": 3.81, "magnetic_order": "none"}, "notes_on_the_results": {"notes": ["Spin–orbit coupling doesn't change the gap in r²SCAN on this structure, and so is taken not to change HSE06's."]}, "run_times": {"this_property": ["HSE06 single point with band energies (30 atoms, 16 k-points, bands at 6 k-points): 22 s on 16 vCPUs (AMD EPYC).", "r²SCAN single point (30 atoms, 30 k-points): 13 s on 4 vCPUs (Intel Xeon).", "r²SCAN single point (30 atoms, 108 k-points): 8 s on 16 vCPUs (Intel Xeon).", "r²SCAN single point with band energies, 2 runs (30 atoms, 30 k-points): 7 s (bands at 29 k-points) and 21 s (bands at 78 k-points) on 16 vCPUs.", "r²SCAN single point with band energies (30 atoms, 30 k-points, bands at 8 k-points): 16 s on 4 vCPUs (Intel Xeon).", "r²SCAN+SOC single point with band energies (30 atoms, 30 k-points, with a search for the band edges over many further k-points): 24 s on 16 vCPUs (Intel Xeon).", "Together these used 24 vCPU-minutes.", "Of these, the runs added for a study of the band edges with spin–orbit coupling (methods run: r²SCAN, r²SCAN+SOC) used 18 vCPU-minutes.", "A calculation may also rest on runs that weren't added for it."]}}